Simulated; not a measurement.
{"formula": "Fe2Pd8Ge", "space_group": "C2/m", "property": "plasma frequency and Fermi velocity", "method": {"name": "r²SCAN", "program": "The DFT code and BoltzTraP2 26.3.1", "known_error": "In our tests on 28 metals, its plasma frequencies missed the measured ones by 13% in the median and were mostly too high, most of all in the magnets Fe and FeSn, at 1.7 and 2.6 times the measured."}, "notes": ["BoltzTraP2 interpolated the bands from 7989 irreducible k-points. The sums over the Fermi surface are at 300 K, without spin–orbit coupling. The plasma frequency is Drude's, unscreened. All electrons are taken to have one mean free path λ, which isn't calculated. Correlations that make electrons heavier are left out.", "These are the figures of the magnetic order that is given, and can change much with that order.", "The remaining notes are on the crystal's structure and ground state.", "r²SCAN puts the magnetic metals Cr, Fe and Co too low in energy beside many of their compounds, so one that has been made can seem unstable, most of all where that element is among its competing phases.", "r²SCAN can give a metal moments that are too large, or that the real one lacks, and can choose the wrong order."], "values": {"plasma_frequency_eV": 3.95, "rms_fermi_velocity_1e5_m_per_s": 4.28, "resistivity_times_mean_free_path_1e-16_ohm_m2": 16.5, "lowest_plasma_frequency_eV": 3.66, "highest_plasma_frequency_eV": 4.31, "resistivity_times_mean_free_path_along_best_axis_1e-16_ohm_m2": 15.8, "resistivity_times_mean_free_path_along_worst_axis_1e-16_ohm_m2": 18.0, "spin_polarisation_of_current_percent": 52}, "structure": {"cell": {"a": 13.766, "b": 4.017, "c": 5.966, "beta": 103.72}, "sites": [["Fe", "4i", 0.2819, 0, 0.346], ["Pd", "4i", 0.0973, 0, 0.4622], ["Pd", "4i", 0.175, 0, 0.9273], ["Pd", "4i", 0.3424, 0, 0.7778], ["Pd", "4i", 0.4608, 0, 0.248], ["Ge", "2a", 0, 0, 0]], "relaxed_in": "r²SCAN", "starting_structure": "a calculated one from the Alexandria database"}, "ground_state": {"method": "r²SCAN", "program": "dft", "energy_above_hull_meV_per_atom": 44, "magnetic_order": "ferromagnetic"}, "notes_on_the_results": {"notes": ["The plasma frequency is 4.31 eV at 16° from [10−1], 3.85 at 28° from [101] and 3.66 along b, with a root mean square of 3.95.", "The resistivity times λ is 15.8 × 10⁻¹⁶ Ω m² at 26° from c, 15.9 along b and 18.0 at 14° from [101], with a harmonic mean of 16.5.", "The mean plasma frequency is 3.44 eV for the majority spin and 1.94 eV for the minority spin, which add in squares. In these sums the two spins have 0.14 and 0.34 states per eV and atom, with root-mean-square velocities of 6.93 and 2.49 × 10⁵ m/s. With one relaxation time, the current's spin polarisation is 52%, in favour of the majority spin."]}, "run_times": {"this_property": ["r²SCAN single point with band energies, 39 runs (11 atoms, 640 k-points, spin-polarised): from 25 s (bands at 363 k-points) to 2.5 min (bands at 320 k-points) on 16 vCPUs, summing to 45 min.", "BoltzTraP2, band interpolation and Boltzmann transport, 4 runs (11 atoms): from 17 s (13 bands, 128 irreducible k-points) to 61 s (14 bands, 2,799 irreducible k-points) on 4 vCPUs (AMD EPYC), summing to 1.9 min.", "BoltzTraP2, band interpolation and Boltzmann transport (11 atoms, 14 bands, 7,989 irreducible k-points): 2.3 min on 32 vCPUs (AMD EPYC).", "Together these used 13 vCPU-hours."]}}